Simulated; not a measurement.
{"formula": "MgZn2BeO4", "space_group": "I-42m", "property": "electronic permittivity and Born charges", "method": {"name": "HSE06 perturbation theory, with the ions held, on the structure from r²SCAN", "program": "dft", "known_error": "In our tests of HSE06 on 19 crystals without moments, the electronic permittivity was typically 2% from the measured one, and at worst 35% too low."}, "notes": ["The indices and the reflectance, at normal incidence, hold well below the gap and above the vibrations, and the polarisability is by Clausius and Mossotti's relation. A single permittivity is a mean over directions, and the single index and the reflectance follow from the mean electronic permittivity. The principal indices are listed lowest first, and the birefringence is their spread.", "Tensors have x along a and y in the plane of a and b, and a Born tensor is that of the atom at its site's listed position, with a row for each direction of the field.", "The structure's stability wasn't tested in HSE06.", "The remaining notes are on the crystal's structure and ground state.", "The gap in r²SCAN is typically 20 to 30% too narrow, by our tests."], "values": {"electronic_permittivity": 3.3, "refractive_index": 1.82, "principal_refractive_indices": [1.815, 1.815, 1.822], "birefringence": 0.007, "reflectance_below_the_gap": 0.084, "electronic_polarisability_Å3_per_formula_unit": 8.57, "electronic_permittivity_tensor": [[3.29, 0, 0], [0, 3.29, 0], [0, 0, 3.32]], "born_charges_e": [{"site": "Mg", "mean": 1.99, "tensor": [[1.99, 0, 0], [0, 1.99, 0], [0, 0, 2.0]]}, {"site": "Zn", "mean": 1.98, "tensor": [[2.0, -0.01, 0], [0.01, 2.0, 0], [0, 0, 1.93]]}, {"site": "Be", "mean": 1.9, "tensor": [[1.81, 0, 0], [0, 1.81, 0], [0, 0, 2.07]]}, {"site": "O", "mean": -1.96, "tensor": [[-1.95, 0.08, 0.18], [0.08, -1.95, 0.18], [0.17, 0.17, -1.98]]}]}, "structure": {"cell": {"a": 4.387, "c": 8.591}, "sites": [["Mg", "2a", 0, 0, 0], ["Zn", "4d", 0, 0.5, 0.25], ["Be", "2b", 0, 0, 0.5], ["O", "8i", 0.2212, 0.2212, 0.3888]], "relaxed_in": "r²SCAN", "starting_structure": "a calculated one from the Alexandria database"}, "ground_state": {"method": "r²SCAN", "program": "dft", "energy_above_hull_meV_per_atom": 76, "magnetic_order": "none"}, "run_times": {"this_property": ["HSE06 single point (8 atoms, 75 k-points): 11 s on 16 vCPUs (AMD EPYC).", "HSE06 DFPT permittivity and Born charges with their ground state (8 atoms, 75 k-points, 144-point k-mesh for the field's response in a reduced basis, 1,440-point k-mesh for the sum of the electric susceptibility, 3×3×3 k-mesh for the exact exchange in that response): 8.8 min on 32 vCPUs (AMD EPYC).", "Together these used 4.8 vCPU-hours."]}}